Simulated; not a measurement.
{"formula": "Ga2Sn2S5", "space_group": "Pna2_1", "property": "the band gap in LAK, TASK, mTASK or HLE17, semilocal stand-ins for a hybrid", "method": {"name": "a meta-GGA made for gaps, starting from the crystal as relaxed in r²SCAN", "program": "VASP 6.6.1", "settings": {"functional": "TASK"}, "run_in": "TASK", "in_general": "Each meta-GGA is self-consistent on the ground state's structure and magnetic order, without spin–orbit coupling. Against measured gaps, our mean signed errors for s–p semiconductors and for insulators over 4.5 eV were: TASK +0.1 and −0.5 eV, mTASK +0.4 and +0.5, LAK −0.2 and −2.4, HLE17 −0.3 and −1.7, and r²SCAN −0.6 and −2.5. All were low for oxides with empty d shells, and TASK averaged −0.7 in oxides and fluorides. VASP gives the levels, and our own scripts find the band edges. Any check in GPAW calls Libxc through a wrapper of our own for LAK and HLE17, and makes some of its PAW files afresh."}, "values": {"band_gap_in_TASK_in_eV": 2.67, "excess_of_the_least_direct_gap_over_the_band_gap_in_TASK_in_eV": 0.12}, "structure": {"cell": {"a": 12.554, "b": 6.328, "c": 10.973}, "sites": [["Ga", "4a", 0.1815, 0.1546, 0], ["Ga", "4a", 0.2307, 0.6471, 0.1663], ["Sn", "4a", 0.0215, 0.4469, 0.5256], ["Sn", "4a", 0.0377, 0.0496, 0.297], ["S", "4a", 0.0059, 0.1438, 0.0588], ["S", "4a", 0.0597, 0.6469, 0.2416], ["S", "4a", 0.1736, 0.9802, 0.8157], ["S", "4a", 0.2131, 0.4904, 0.6424], ["S", "4a", 0.228, 0.4956, 0.9799]], "relaxed_in": "r²SCAN", "starting_structure": "a measured one from the Crystallography Open Database"}, "notes_on_the_results": {"notes": ["Band gap in TASK, by VASP, on the structure that r²SCAN gave: 2.67 eV, indirect, from Γ to a point near k = (0.5, 0.34, 0.1). The least direct gap is 2.79 eV, at a point near k = (0, 0.28, 0). Here k is in the reciprocal axes of the conventional cell.", "Band gap in r²SCAN itself, by our DFT code in the ground state: 1.98 eV, indirect, from a point near k = (0, 0.16, 0) to a point near k = (0.36, 0.32, 0.02)."]}, "run_times": {"this_calculation": ["VASP, TASK ground state and band-edge search (36 atoms, 12 k-points): 85 min on 16 vCPUs (AMD EPYC)."]}}